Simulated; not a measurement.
{"formula": "Ba4SnP4", "space_group": "P4_2/nmc", "property": "orbital make-up of the electronic states", "method": {"name": "r²SCAN+rVV10, with Löwdin's projections of the states", "program": "our DFT code", "known_error": "In our tests on 61 crystals, our DFT code and VASP agreed within 0.05 eV on a centre and 1 point on a share nine times in ten, but another choice of orbitals often changes a share by 10 to 60% of itself, and typically moves a centre by 0.1 eV, or by 0.3 for an early metal's d and 0.7 for a metal's p."}, "notes": ["Our DFT code projects the states on free atoms' orbitals, made orthogonal by Löwdin's method, and our own script averages over energy, so counts and shares are approximate.", "A shell's centre is the mean energy of the middle 80% of its filled states, over all its element's atoms, and its marks are the means around their 10% and 90% points. Its count includes its share of the bonds, so a formally empty shell has one too.", "Energies are from the valence-band top, and states are counted down to −17 eV. A shell may have gaps between its marks, so its centre is a mean and needn't be a level. Weight in a distant band can pull a mark far out, and the centre too.", "The shares of the highest filled and the lowest empty state are means over any states that are degenerate with them. Those within 0.3 eV can differ, since a flatter band nearby can outweigh that state.", "The rest of the states lies in shells that aren't named, such as most elements' outer s, or in no orbital, as between the atoms. Most metals' empty p shells aren't projected on, so their neighbours' counts and shares take in part of that weight.", "The empty d shell of Ba is projected on for the shares, and not for the counts.", "The d shell of Ba is wide enough to take in part of the neighbours' states, so its weight in the filled states can be too high.", "These states are calculated without spin–orbit coupling, which would split Ba 5p and Sn 5p."], "caution": "The crystal's structure or ground state is in some doubt; see the notes after the results.", "values": {"filled_shells": {"Ba 5p": {"electrons_per_atom": 6.0, "centre_eV": -13.02, "lower_mark_eV": -13.3, "upper_mark_eV": -12.4}, "Sn 5s": {"electrons_per_atom": 1.3, "centre_eV": -8.04, "lower_mark_eV": -11.6, "upper_mark_eV": -5.5}, "Sn 5p": {"electrons_per_atom": 2.5, "centre_eV": null, "lower_mark_eV": null, "upper_mark_eV": -2.3}, "P 3p": {"electrons_per_atom": 4.6, "centre_eV": -1.23, "lower_mark_eV": -3.5, "upper_mark_eV": -0.3}}, "shares_within_0.3_eV_of_the_valence_band_top_percent": {"P 3p": 83, "Ba 5d": 13, "the rest": 4}, "shares_within_0.3_eV_of_the_conduction_band_bottom_percent": {"Ba 5d": 66, "P 3p": 20, "Sn 5s": 4, "Sn 5p": 2, "the rest": 8}, "shares_of_the_highest_filled_state_percent": {"P 3p": 86, "Ba 5d": 9, "the rest": 4}, "shares_of_the_lowest_empty_state_percent": {"Ba 5d": 66, "P 3p": 23, "Sn 5s": 4, "the rest": 7}}, "structure": {"origin_choice": 2, "cell": {"a": 9.259, "c": 6.888}, "sites": [["Ba", "8g", 0.25, 0.021, 0.5767], ["Sn", "2a", 0.75, 0.25, 0.75], ["P", "8g", 0.25, 0.5231, 0.0434]], "relaxed_in": "r²SCAN+rVV10", "starting_structure": "a calculated one from the Alexandria database"}, "ground_state": {"method": "r²SCAN+rVV10", "program": "our DFT code", "energy_above_hull_meV_per_atom": 32, "magnetic_order": "none"}, "notes_on_the_results": {"notes": ["Part of Sn 5p lies far down, among the s bands, which pull its lower mark down to −10.2 eV, and can pull its centre too, which comes out at −4.65 eV, so neither is given as a value.", "The highest energy at which Ba 5p holds most of the states is −12.76 eV, and the next band begins 2.15 eV above that.", "The remaining notes are on the crystal's structure and ground state.", "At its size, the gap in r²SCAN+rVV10 is typically 20 to 40% too narrow, by our tests, and can be under half the real one."]}, "run_times": {"this_property": ["Our DFT code, r²SCAN+rVV10 single point with density of states, 2 runs (18 atoms, 80 k-points, 288-point k-mesh for the density of states): 34 to 37 s each on 16 vCPUs (AMD EPYC).", "Of these, the runs added for the analysis of the shells (methods run: r²SCAN+rVV10) used 9.9 vCPU-minutes.", "Of these, the runs added for the analysis of the band edges (methods run: r²SCAN+rVV10) used 9.1 vCPU-minutes.", "A calculation may also rest on runs that weren't added for it."]}}